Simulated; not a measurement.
{"formula": "Ni2Pd4P3", "space_group": "Amm2", "property": "Bader charges", "method": {"name": "r²SCAN, with Bader's analysis of the density", "program": "our DFT code", "known_error": "In our tests on over 100 crystals, our DFT code's and VASP's mean charges of an element differed by 0.01 e in the median, and by about 0.3 e at most, in perchlorates, where our DFT code's match a calculation with all the electrons."}, "notes": ["Sites are numbered by element in the order of the structure's list, and are given only where an element's atoms differ by 0.05 e or more.", "A Bader charge is not an oxidation state: in a salt it's usually smaller, and in an alloy it also counts how the atoms share the space.", "Our own script averages the atoms' charges, and gives any maximum of the density on a bond between two like atoms of a non-metal or metalloid to those atoms.", "Electrons between the atoms, as in an electride, count as an atom's unless the density has a maximum there."], "structure": {"cell": {"a": 3.661, "b": 10.16, "c": 6.4}, "sites": [["Ni", "4d", 0, 0.1297, 0], ["Pd", "2a", 0, 0, 0.3936], ["Pd", "2b", 0.5, 0, 0.7368], ["Pd", "4e", 0.5, 0.2062, 0.3057], ["P", "2b", 0.5, 0, 0.1085], ["P", "4d", 0, 0.1702, 0.6471]], "relaxed_in": "r²SCAN", "starting_structure": "a calculated one, made by putting other elements into a structure from the Materials Project or the Crystallography Open Database and relaxing it with the learned potential PET-OMat"}, "values": {"mean_charges_e": {"Ni": 0.25, "Pd": 0.03, "P": -0.2}, "charges_of_unlike_sites_e": {"Pd1": -0.04, "Pd2": 0.06, "Pd3": 0.04, "P1": -0.26, "P2": -0.17}, "mean_basin_volumes_Å3": {"Ni": 10.2, "Pd": 14.7, "P": 13.3}}, "ground_state": {"method": "r²SCAN", "program": "our DFT code", "energy_above_hull_meV_per_atom": 55, "magnetic_order": "none"}, "run_times": {"this_property": ["Our DFT code, r²SCAN single point with Bader charges (9 atoms, 792 k-points): 87 s on 4 vCPUs (AMD EPYC)."]}}